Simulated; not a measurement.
{"formula": "EuGeSbO6", "space_group": "P312", "property": "relaxed structure and formation energy", "method": {"name": "r²SCAN", "program": "dft", "known_error": "On oxides and halides in our tests, it missed measured formation enthalpies by 0.07 eV per atom and volumes by 1% on average. Its competing phases and elements may have used any of our builds. Put on one zero, their energies agreed within 0.13 meV per atom in nine of ten, but about one magnetic run in fifty ended in another state."}, "notes": ["A learned potential took the relaxation's first steps, and DFT finished it. No distortion of lower symmetry was looked for, except any that an order of spins or orbitals brings, so the crystal may be unstable against one.", "The values with spin–orbit coupling rest on a further run, with no atom moved and the spins started along c. All the others leave it out.", "The hull is built from a list of measured and predicted phases of these elements, in the same method. Most of those were relaxed by a learned potential and then loosely by DFT, which in a few left the potential's cell as it was.", "Our list of phases has no other structure of this formula, so none was compared.", "r²SCAN puts Eu's filled 4f levels too high, which narrows the gap of a compound of divalent Eu or closes it, and its volume can be 5% too small. It also binds trivalent Eu too weakly, by about 0.6 eV for each Eu atom beyond its usual error, in our test against measurement.", "Beside the open 4f shell of trivalent Ce, Eu or Yb, the gap in r²SCAN usually opens at the 4f levels, and was 4 to 8 times too narrow in our tests on five oxides.", "r²SCAN can choose the wrong magnetic order, or give one to a crystal that really has none."], "caution": "Some of these results are doubtful; see the notes after them.", "values": {"formation_energy_eV_per_atom": -2.163, "energy_above_hull_meV_per_atom": 0, "cohesive_energy_eV_per_atom": 5.01, "band_gap_eV": 0.55, "gap_is_direct": false, "least_direct_gap_eV": 0.65, "density_g_per_cm3": 6.5, "volume_Å3_per_atom": 12.56, "magnetic_order": "ferromagnetic", "kind_of_order_is_decided_in_this_method": false, "net_moment_μB_per_formula_unit": 6.0, "formation_energy_with_spin_orbit_eV_per_atom": -2.166, "band_gap_with_spin_orbit_eV": 0.55, "dimensions_of_bonding": 3, "is_polar": false, "nearest_neighbours_Å": {"Ge–O": 1.9, "Sb–O": 1.98, "Eu–O": 2.36}, "neighbours": {"Eu": "6 O at 2.36 Å [EuO₆ octahedron, angles 87 to 95°]", "Ge": "6 O at 1.90 Å [GeO₆ octahedron, angles 84 to 94°]", "Sb": "6 O at 1.98 Å [SbO₆ octahedron, angles 80 to 95°]", "O": "1 Ge at 1.90 Å, 1 Sb at 1.98 Å (Ge–O–Sb 98°) and 1 Eu at 2.36 Å"}, "shortest_distances_of_other_pairs_Å": {"Ge–Sb": 2.94, "Eu–Ge": 3.87, "Eu–Sb": 3.87}, "lowest_mixture_of_other_formulas": [{"formula": "EuSbO4", "space_group": "P2_1/c", "share_of_atoms": 0.667, "formation_energy_eV_per_atom": -2.328, "structure_is_from": "the Materials Project"}, {"formula": "GeO2", "space_group": "P4_2/mnm", "share_of_atoms": 0.333, "formation_energy_eV_per_atom": -1.818, "structure_is_from": "the Materials Project"}], "energy_above_that_mixture_meV_per_atom": -5}, "structure": {"cell": {"a": 5.097, "c": 5.025}, "sites": [["Eu", "1a", 0, 0, 0], ["Ge", "1d", "1/3", "2/3", 0.5], ["Sb", "1f", "2/3", "1/3", 0.5], ["O", "6l", 0.0118, 0.3737, 0.7137]], "relaxed_in": "r²SCAN", "before_relaxation": {"source": "a guess, made by putting other elements into another crystal's structure, and relaxing or resizing it with learned potentials", "space_group": "P312", "cell": {"a": 5.097, "c": 5.039}, "sites": [["Eu", "1a", 0, 0, 0], ["Ge", "1d", "1/3", "2/3", 0.5], ["Sb", "1f", "2/3", "1/3", 0.5], ["O", "6l", 0.0116, 0.3735, 0.7129]]}}, "notes_on_the_results": {"notes": ["Through its 6 O, Eu shares corners with 6 Ge and 6 Sb. Through its 6 O, Ge shares edges with 3 Sb, and corners with 6 Eu. Through its 6 O, Sb shares edges with 3 Ge, and corners with 6 Eu.", "The formation energy is relative to distorted bcc Eu (antiferromagnetic in r²SCAN), diamond Ge, rhombohedral Sb and O₂ molecules.", "The relaxed crystal is itself among the listed phases, one built by analogy with a form of SrGeTeO₆.", "Its Eu has a moment of about 6 μB, which marks it as trivalent, or nearly so. The real trivalent ion has no moment in its ground state, since its orbital moment, which is left out here, cancels its spin. r²SCAN also puts its one empty majority-spin 4f level at or just above the Fermi level, which closes any real gap or makes it far too narrow.", "The magnetic order is undecided, since the lowest states are too close to rank with confidence.", "A distortion to a lower symmetry strains the crystal by up to 0.6% and shifts atoms by up to 0.01 Å, which is averaged out in the structure that is given.", "The band gap is indirect, from a point near k = (0.37, 0.26, 0.41) to a point near k = (0.33, −0.16, 0.3). Both edges of the gap belong to the majority spin. The least direct gap within one spin lies at M. Here k is in the reciprocal axes of the conventional cell."]}, "run_times": {"relaxation_and_ground_state": ["The learned potential PET-OMat, first guess at the structure, which DFT may not use (9 atoms): 9 s on 4 vCPUs (Intel Xeon).", "r²SCAN single point, 6 runs (spin-polarised): from 44 s (9 atoms, 5×5×5 k-mesh, light settings) to 73 s (9 atoms, 192 k-points, light settings) on 4 vCPUs (Intel Xeon), summing to 5.9 min.", "r²SCAN single point (9 atoms, 10×10×10 k-mesh, spin-polarised): 63 s on 16 vCPUs (Intel Xeon).", "r²SCAN relaxation (9 atoms, 8×8×8 k-mesh, spin-polarised, 5 steps): 2.1 min on 16 vCPUs (Intel Xeon).", "r²SCAN single point, 9 runs (spin-polarised): from 12 s (18 atoms, 72 k-points, light settings) to 1.9 min (36 atoms, 128 k-points) on 16 vCPUs (Intel Xeon), summing to 5.7 min.", "r²SCAN single point, 9 runs (spin-polarised, light settings): from 22 s (9 atoms, 5×5×5 k-mesh) to 48 s (18 atoms, 60 k-points) on 4 vCPUs (Intel Xeon), summing to 4.9 min.", "r²SCAN relaxation, 3 runs (spin-polarised): from 24 s (9 atoms, 180 k-points, 8 steps) to 82 s (36 atoms, 48 k-points, 5 steps) on 16 vCPUs (Intel Xeon), summing to 2.2 min.", "r²SCAN single point with band energies, 2 runs (9 atoms, 360 k-points, spin-polarised): 38 s (bands at 38 k-points) and 58 s (bands at 309 k-points) on 16 vCPUs (Intel Xeon).", "r²SCAN single point with band energies (9 atoms, 5×5×5 k-mesh, bands at 19 k-points, spin-polarised): 35 s on 4 vCPUs (Intel Xeon).", "r²SCAN+SOC single point with band energies (9 atoms, 5×5×5 k-mesh, bands at 19 k-points): 39 s on 16 vCPUs (Intel Xeon).", "Together these used 4.4 vCPU-hours."]}}